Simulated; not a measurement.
{"formula": "C14H12B2F8N2O2", "space_group": "P2_1/c", "property": "Bader charges", "method": {"name": "r²SCAN+rVV10, with Bader's analysis of the density", "program": "our DFT code", "known_error": "In our tests on over 100 crystals, our DFT code's and VASP's mean charges of an element differed by 0.01 e in the median, and by about 0.3 e at most, in perchlorates, where our DFT code's match a calculation with all the electrons."}, "notes": ["Sites are numbered by element in the order of the structure's list, and are given only where an element's atoms differ by 0.05 e or more.", "A Bader charge is not an oxidation state: in a salt it's usually smaller, and in an alloy it also counts how the atoms share the space.", "Our own script averages the atoms' charges, and gives any maximum of the density on a bond between two like atoms of a non-metal or metalloid to those atoms.", "The remaining notes are on the crystal's structure and ground state.", "In a crystal of molecules, the gap in r²SCAN+rVV10 was typically 35 to 45% narrower than by G₀W₀ in our tests."], "caution": "The crystal's structure or ground state is in some doubt; see the notes after the results.", "values": {"mean_charges_e": {"C": 0.36, "H": 0.15, "B": 2.52, "O": -1.14, "N": -1.33, "F": -0.86}, "charges_of_unlike_sites_e": {"C1": 1.09, "C2": 0.06, "C3": 0.0, "C4": 0.53, "C5": 0.06, "C6": 0.48, "C7": 0.28, "H1": 0.22, "H2": 0.16, "H3": 0.09, "H4": 0.21, "H5": 0.11, "H6": 0.12}, "mean_basin_volumes_Å3": {"C": 9.1, "H": 5.4, "B": 1.0, "O": 17.1, "N": 10.9, "F": 16.0}}, "structure": {"cell": {"a": 7.854, "b": 7.607, "c": 12.962, "beta": 100.28}, "sites": [["C", "4e", 0.0059, 0.1627, 0.0621], ["C", "4e", 0.0807, 0.6574, 0.5487], ["C", "4e", 0.0858, 0.5037, 0.6081], ["C", "4e", 0.1598, 0.6924, 0.0941], ["C", "4e", 0.1691, 0.5054, 0.7117], ["C", "4e", 0.2442, 0.6589, 0.7539], ["C", "4e", 0.3197, 0.5324, 0.2425], ["H", "4e", 0.1635, 0.5709, 0.051], ["H", "4e", 0.1773, 0.1106, 0.2604], ["H", "4e", 0.2212, 0.0468, 0.7696], ["H", "4e", 0.3117, 0.6685, 0.834], ["H", "4e", 0.4189, 0.5678, 0.3088], ["H", "4e", 0.3739, 0.4614, 0.1831], ["B", "4e", 0.368, 0.2372, 0.4596], ["O", "4e", 0.0123, 0.2041, 0.6147], ["N", "4e", 0.2379, 0.6943, 0.195], ["F", "4e", 0.2324, 0.1134, 0.4438], ["F", "4e", 0.2971, 0.0946, 0.9667], ["F", "4e", 0.481, 0.1987, 0.5529], ["F", "4e", 0.4545, 0.2315, 0.3742]], "relaxed_in": "r²SCAN+rVV10", "starting_structure": "a measured one from the Crystallography Open Database"}, "ground_state": {"method": "r²SCAN+rVV10", "program": "our DFT code", "energy_above_hull_meV_per_atom": 220, "magnetic_order": "none"}, "notes_on_the_results": {"notes": ["The remaining notes are on the crystal's structure and ground state.", "The crystal's relaxation moved far from the starting structure.", "Its volume ends 8% smaller than in the measured structure from which it began. The calculation leaves out thermal and zero-point expansion."]}, "run_times": {"this_property": ["Our DFT code, r²SCAN+rVV10 single point with Bader charges (80 atoms, 60 k-points): 58 s on 16 vCPUs (Intel Xeon)."]}}